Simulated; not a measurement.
{"formula": "ZrCl", "space_group": "R-3m", "property": "electric field gradients and quadrupole couplings", "method": {"name": "r²SCAN+rVV10", "program": "dft", "known_error": "In our tests on 74 crystals, 83 quadrupole couplings of various elements lay typically 10% from the measured ones, and within 25% four times in five, though small ones can be far off."}, "notes": ["The gradients are for atoms at rest. Vzz is the tensor's principal value of largest size. A coupling is the size of eQVzz/h, for the isotope's tabulated quadrupole moment Q (Stone, IAEA, INDC(NDS)-0833, 2021)."], "caution": "Some of these results are doubtful; see the notes after them.", "values": {"sites": {"Zr": {"Vzz_1e21_V_per_m2": -0.82, "asymmetry": 0.0, "isotope": "91Zr", "quadrupole_coupling_size_MHz": 3.5, "highest_NQR_line_MHz": 1.05}, "Cl": {"Vzz_1e21_V_per_m2": 0.65, "asymmetry": 0.0, "Vzz_axis": "along c", "isotope": "35Cl", "quadrupole_coupling_size_MHz": 1.27, "highest_NQR_line_MHz": 0.637}}}, "structure": {"cell": {"a": 3.428, "c": 26.627}, "sites": [["Zr", "6c", 0, 0, 0.1222], ["Cl", "6c", 0, 0, 0.3904]], "relaxed_in": "r²SCAN+rVV10", "starting_structure": "a calculated one from the Materials Project"}, "ground_state": {"method": "r²SCAN+rVV10", "program": "dft", "energy_above_hull_meV_per_atom": 0, "magnetic_order": "none"}, "notes_on_the_results": {"notes": ["By Löwdin's projections, Cl's p orbital along the axis of Vzz holds 1.79 electrons, and the two across it 1.79 each on average. These counts move charge from anions to cations, so they compare only between sites with like neighbours, and to about 0.03 electron. In our tests an imbalance of under 0.2 electron followed the gradient poorly.", "At Zr, a coarser mesh of k-points may change the gradient by up to a quarter, or by 0.04 × 10²¹ V/m² where it is small."]}, "run_times": {"this_property": ["r²SCAN+rVV10 single point with electric field gradients, 2 runs (4 atoms): 7 s (5,488 k-points) and 13 s (12,250 k-points) on 16 vCPUs (AMD EPYC).", "r²SCAN+rVV10 single point (4 atoms, 2,700 k-points): 20 s on 4 vCPUs (AMD EPYC).", "Together these used 6.7 vCPU-minutes."]}}